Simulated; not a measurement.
{"molecule": "Zr(MeCp)", "what": "The cross section and rate for the ionisation of (methylcyclopentadienyl)zirconium by electrons, with its polarisability, in the gas", "formula": "C6H7Zr", "ligands": {"MeCp": "methylcyclopentadienyl"}, "about": "Each species is calculated as one molecule in vacuum, in its lowest form found. Molecules are chosen to fill series, and some have never been made.", "series": ["The ions of M(MeCp), in the gas", "The ions of ZrX, in the gas"], "method": {"structure": "The lowest form found of the neutral, a quartet, from starts that the learned potential OrbMol-v2 proposed. It was relaxed in ωB97X-D3(BJ), in PySCF.", "cross_section": "The binary-encounter-Bethe (BEB) model of Kim and Rudd (Phys. Rev. A 50, 3954), a formula with no fitted constant, on the binding and kinetic energies of Hartree–Fock orbitals from PySCF 2.15.1. Those are in def2-TZVP. The level with the largest share (90%) of the orbital that ωB97X-D3(BJ)'s ion lacks is moved to ωB97M-V's vertical ionisation energy, as is any that lies above that, and the others keep Hartree–Fock's energies, which are often too deep. The rates depend strongly on those levels, so they're rougher than the peak. It's the total over all the ions that a collision gives, but leaves out excitation followed by autoionisation. Orbitals of like energies are listed together. Atoms beyond Ne have that basis uncontracted, and SBKJC core potentials, after Huo and Kim (Chem. Phys. Lett. 319, 576). Ionisation from those cores is left out.", "on_G₀W₀'s_levels": "The same sum, on ωB97X-D3(BJ)'s orbitals in that basis, with their binding energies from PySCF's G₀W₀ (density-fitted, by analytic continuation), and with no level moved. Each estimates a band of the photoelectron spectrum, without spin–orbit coupling, though beyond about 20 eV a real band often breaks up into satellites. Levels that DFT puts deeper than 40 eV only keep DFT's energies, and are marked so. A level's make-up is Löwdin's, in the free atoms' orbitals. Each spin has levels of its own, which only roughly stand for the ion's multiplets.", "dipole_and_polarisability": "ωB97M-V without its VV10 term, in PySCF, with all electrons in x2c-TZVPPall and diffuse functions. The polarisability is the electronic part alone, from the dipole in small static fields."}, "checks_against_measurements": ["On 1 measured peak cross section of a transition metal's compound, BEB on Hartree–Fock's levels is off by 0.30 Å² (2.0%), but that is too few to judge. BEB on G₀W₀'s levels is off by 9.7%.", "The rates, and the cross sections away from the peak, aren't checked.", "On 23 measured first photoelectron bands of transition metals' compounds (mostly closed shells), G₀W₀ is off by a mean of 0.25 eV (2.6%) and at most 0.7 eV, which passes the limit of 5% that was set beforehand. Their deeper levels aren't checked.", "On 16 measured polarisabilities (of hydrides, halides, three metallocenes and OsO4), ωB97M-V is off by a mean of 0.31 Å³ (3.6%), which passes the limit of 6% that was set beforehand, as do its trends. It had no case like this one, so this counts as unchecked."], "doubts": ["Some of these results are doubtful; see the notes after them."], "vertical_ionisation_energy_eV": {"ωB97M-V": 5.24, "PBE0-D3(BJ)": 5.36, "r²SCAN-D4": 5.37, "B2GP-PLYP-D3(BJ)": 5.1, "CCSD(T)": 5.33}, "Hartree–Fock_orbitals_[binding_eV,kinetic_eV,electrons]": [[5.5, 9.5, 1], [6.8, 33.7, 2, "moved to the ionisation energy"], [9.0, 31.1, 1], [9.2, 30.3, 2], [9.7, 29.9, 1], [13.7, 35.3, 2], [13.9, 27.3, 2], [14.2, 38.5, 2], [15.0, 34.6, 4], [15.8, 28.5, 2], [15.9, 24.9, 2], [18.6, 30.6, 2], [19.8, 33.1, 2], [20.4, 34.9, 2], [24.6, 39.2, 2], [26.3, 41.1, 2], [27.8, 38.1, 2], [31.8, 39.7, 2], [37.8, 41.3, 2], [39.7, 39.3, 1], [41.0, 39.7, 3], [65.9, 27.6, 1], [67.8, 27.2, 1], [305.8, 435.9, 12]], "BEB_cross_section_Å²": {"8 eV": 2.87, "10 eV": 4.78, "12 eV": 6.66, "15 eV": 8.94, "20 eV": 12.8, "30 eV": 17.7, "50 eV": 21.1, "70 eV": 21.2, "100 eV": 20.0, "200 eV": 15.3, "500 eV": 8.74, "1000 eV": 5.25}, "its_peak": {"eV": 62, "Å²": 21.4}, "BEB_rate_coefficient_for_Maxwellian_electrons_m³_per_s": {"kT = 2 eV": {"value": 6.3e-15, "with_the_methods'_highest_and_lowest_ionisation_energies": [5.9e-15, 6.6e-15]}, "kT = 3 eV": {"value": 2.2e-14, "with_the_methods'_highest_and_lowest_ionisation_energies": [2.1e-14, 2.3e-14]}, "kT = 5 eV": {"value": 7e-14, "with_the_methods'_highest_and_lowest_ionisation_energies": [6.9e-14, 7.2e-14]}, "kT = 10 eV": {"value": 2.2e-13, "with_the_methods'_highest_and_lowest_ionisation_energies": [2.2e-13, 2.2e-13]}}, "on_G₀W₀'s_levels": {"G₀W₀_levels_[binding_eV,kinetic_eV,electrons,make-up]": [[5.5, 34.4, 2, "88% Zr 4d"], [5.7, 12.6, 1, "80% Zr 5s"], [8.5, 32.6, 1, "81% C 2p"], [8.8, 32.0, 2, "82% C 2p"], [9.1, 31.4, 1, "84% C 2p"], [12.3, 36.2, 2, "73% C 2p, 26% H 1s"], [12.6, 28.3, 2, "80% C 2p"], [12.6, 39.0, 2, "87% C 2p"], [13.3, 35.7, 3, "73% C 2p, 24% H 1s"], [13.5, 34.7, 1, "69% C 2p, 27% H 1s"], [14.5, 25.4, 2, "72% C 2p, 22% H 1s"], [14.5, 28.9, 2, "61% C 2p, 33% H 1s"], [16.6, 32.4, 2, "62% C 2p, 21% H 1s"], [17.5, 32.6, 2, "52% C 2p, 24% H 1s"], [17.9, 35.5, 2, "51% C 2p, 24% C 2s"], [21.2, 40.2, 2, "46% C 2s, 29% C 2p"], [22.2, 41.8, 2, "54% C 2s, 29% C 2p"], [23.7, 38.7, 2, "56% C 2s, 23% C 2p"], [26.5, 40.1, 2, "62% C 2s, 21% C 2p"], [33.7, 40.9, 2, "99% Zr 4p"], [35.4, 39.8, 4, "96% Zr 4p"], [59.0, 27.6, 2, "97% Zr 4s", "DFT's"], [279.5, 435.4, 12, "99% C 1s", "DFT's"]], "BEB_cross_section_Å²": {"8 eV": 2.29, "10 eV": 4.25, "12 eV": 6.1, "15 eV": 9.0, "20 eV": 13.6, "30 eV": 19.3, "50 eV": 23.2, "70 eV": 23.4, "100 eV": 22.0, "200 eV": 16.7, "500 eV": 9.56, "1000 eV": 5.73}, "its_peak": {"eV": 62, "Å²": 23.5}, "BEB_rate_coefficient_for_Maxwellian_electrons_m³_per_s": {"kT = 2 eV": 5.3e-15, "kT = 3 eV": 2e-14, "kT = 5 eV": 6.9e-14, "kT = 10 eV": 2.3e-13}, "agreement": "Its first level, at 5.44 eV, is 4% above ωB97M-V's vertical ionisation energy. Its peak is 10% above that on Hartree–Fock's levels, and its rate at kT = 3 eV is 9% below theirs."}, "in_ωB97M-V": {"dipole_moment_D": 1.3, "mean_polarisability_Å³": 32.4}, "atoms_in_ωB97X-D3(BJ)_Å": "Zr 0.000 0.000 0.000; C 2.096 0.891 0.782; C 1.797 1.542 -0.451; C 2.613 1.474 -1.712; C 0.615 2.315 -0.253; C 0.184 2.136 1.094; C 1.099 1.256 1.734; H 2.951 0.238 0.964; H 1.983 1.610 -2.604; H 3.130 0.507 -1.802; H 3.381 2.266 -1.721; H 0.135 2.944 -1.004; H -0.690 2.598 1.554; H 1.052 0.925 2.772", "notes_on_the_results": {"doubts": ["The methods disagree on the spin of Zr(MeCp): the doublet is lower in B2GP-PLYP-D3(BJ), by up to 0.07 eV. The relaxed Zr(MeCp) is taken as the quartet in every method.", "In B2GP-PLYP-D3(BJ), Zr(MeCp) slid away from the electronic state that it started in."]}, "run_times": ["ωB97X-D3(BJ) relaxations of a neutral species, with its vibrations, and its single points in four functionals and with spin–orbit coupling, and its ions at that structure, its Hartree–Fock orbitals and its dipole in small fields, in PySCF (14 atoms): 1,584 s on 8 vCPUs (AMD EPYC).", "ωB97X-D3(BJ) single points of a neutral and its cation, with the neutral's Hartree–Fock orbitals and G0W0 levels, in PySCF (14 atoms): 282 s on 8 vCPUs (AMD EPYC)."]}